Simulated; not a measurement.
{"formula": "RbReO4", "space_group": "I4_1/a", "property": "band gap under pressure", "method": {"name": "r²SCAN, from cells of slightly less and more volume with the shape and atoms relaxed, at 0 K", "program": "dft", "known_error": "In our tests of r²SCAN on nine mostly stiff crystals without moments, the gap's dE/d ln V was on average 1.0 eV from the measured one and its dE/dP 7 meV per GPa, though a soft crystal's error per GPa can be many times that."}, "notes": ["The slopes leave out spin–orbit coupling, which can change them.", "The remaining notes are on the crystal's structure and ground state.", "The gap in r²SCAN is typically 20 to 30% too narrow, by our tests."], "caution": "Some of these results are doubtful; see the notes after them.", "structure": {"origin_choice": 2, "cell": {"a": 5.89, "c": 12.98}, "sites": [["Rb", "4a", 0, 0.25, 0.125], ["Re", "4b", 0, 0.25, 0.625], ["O", "16f", 0.1181, 0.0399, 0.7012]], "relaxed_in": "r²SCAN", "starting_structure": "a calculated one from the Materials Project"}, "values": {"gap_slope_with_pressure_meV_per_GPa": -36.3, "gap_slope_with_log_volume_eV": 0.81, "least_direct_gap_slope_with_log_volume_eV": 0.81, "hydrostatic_bulk_modulus_GPa": 22.4}, "measured": ["Measured: bulk modulus 19.5 GPa (synchrotron powder XRD in a diamond-anvil cell)."], "ground_state": {"method": "r²SCAN", "program": "dft", "energy_above_hull_meV_per_atom": 0, "band_gap_eV": 4.73, "band_gap_with_spin_orbit_eV": 4.7, "magnetic_order": "none"}, "notes_on_the_results": {"notes": ["With 2% less and more volume (steps of 0.02 in ln V), and the shape and atoms relaxed, the pressure changes by +0.48 and −0.41 GPa, which is a bulk modulus of 22.4 GPa. Each 1% of volume changes a by 0.31% and c by 0.39%.", "The r²SCAN gap changes by −16 meV when squeezed and by +17 meV when stretched, so dE/d ln V is 0.81 eV and dE/dP is −36.3 meV per GPa.", "The gap stays direct, so the least direct gap has nearly the same slope.", "A slope of under 1 eV in the volume is within the method's error, so even its sign is unsure."]}, "run_times": {"this_property": ["r²SCAN relaxation in a fixed cell, 7 runs (12 atoms, 200 k-points): from 6 s (1 step) to 10 s (3 steps) on 16 vCPUs (AMD EPYC), summing to 53 s.", "r²SCAN single point with band energies, 3 runs (12 atoms, bands at 37 k-points): from 9 s to 10 s (both of those: 4×4×4 k-mesh) on 4 vCPUs (AMD EPYC), summing to 28 s.", "Together these used 16 vCPU-minutes."]}}